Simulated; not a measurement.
{"formula": "CsTlTiI6", "space_group": "P312", "property": "relaxed structure and formation energy", "method": {"name": "r²SCAN+rVV10", "program": "our DFT code"}, "notes": ["A learned potential took the relaxation's first steps, and DFT finished it. No distortion of lower symmetry was looked for, except any that an order of spins or orbitals brings, so the crystal may be unstable against one.", "The values with spin–orbit coupling rest on a further run, with no atom moved. All the others leave it out. In our tests on six compounds, our DFT code and VASP differed by 0.01 eV per atom on average in the coupling's effect on the formation energy.", "The hull is built from a list of measured and predicted phases of these elements, in the same method. Most of those were relaxed by a learned potential and then loosely by DFT, which in a few left the potential's cell as it was.", "In our tests the cohesive energies of 22 transition metals missed by 0.4 eV per atom on average, and a compound carries its elements' errors in proportion.", "Without spin–orbit coupling, which lowers free atoms of Tl, Pb, Bi and Po, the cohesive energy is too high.", "Our list of phases has no other structure of this formula, so none was compared.", "The gap of a halide in r²SCAN+rVV10 is typically 25 to 35% too narrow, by our tests.", "With spin–orbit coupling a gap in r²SCAN+rVV10 is usually too narrow, so it needn't be nearer the real one than the gap without."], "values": {"formation_energy_eV_per_atom": -0.96, "energy_above_hull_meV_per_atom": 110, "cohesive_energy_eV_per_atom": 2.82, "band_gap_eV": 1.14, "gap_is_direct": false, "least_direct_gap_eV": 1.18, "density_g_per_cm3": 4.42, "volume_Å3_per_atom": 47.87, "magnetic_order": "none", "formation_energy_with_spin_orbit_eV_per_atom": -0.933, "band_gap_with_spin_orbit_eV": 0.93, "least_direct_gap_with_spin_orbit_eV": 0.97, "dimensions_of_bonding": 3, "is_polar": false, "nearest_neighbours_Å": {"Ti–I": 2.76, "Tl–I": 3.39, "Cs–I": 3.72}, "neighbours": {"Cs": "6 I at 3.72 Å [CsI₆ octahedron, angles 78 to 96°]", "Tl": "6 I at 3.39 Å", "Ti": "6 I at 2.76 Å [TiI₆ octahedron]", "I": "1 Ti at 2.76 Å, 1 Tl at 3.39 Å and 1 Cs at 3.72 Å"}, "lowest_mixture_of_other_formulas": [{"formula": "Cs2TiI6", "space_group": "Fm-3m", "share_of_atoms": 0.5, "formation_energy_eV_per_atom": -1.33, "structure_is_from": "the Materials Project"}, {"formula": "Tl2TiI6", "space_group": "P2_1/c", "share_of_atoms": 0.5, "formation_energy_eV_per_atom": -0.81, "structure_is_from": "Alexandria"}], "energy_above_that_mixture_meV_per_atom": 110}, "structure": {"cell": {"a": 8.292, "c": 7.234}, "sites": [["Cs", "1a", 0, 0, 0], ["Tl", "1d", "1/3", "2/3", 0.5], ["Ti", "1f", "2/3", "1/3", 0.5], ["I", "6l", 0.4037, 0.0569, 0.723]], "relaxed_in": "r²SCAN+rVV10", "before_relaxation": {"source": "a calculated one from the Alexandria database", "space_group": "P312", "cell": {"a": 8.31, "c": 7.978}, "sites": [["Cs", "1a", 0, 0, 0], ["Tl", "1d", "1/3", "2/3", 0.5], ["Ti", "1f", "2/3", "1/3", 0.5], ["I", "6l", 0.3989, 0.0585, 0.7028]]}}, "notes_on_the_results": {"notes": ["Through its 6 I, Tl shares edges with 3 Ti. Through its 6 I, Ti shares edges with 3 Tl. That count leaves out Cs.", "The formation energy is relative to bcc Cs, hcp Tl, ω-Ti (lower in r²SCAN+rVV10 than its usual form) and solid I₂.", "No moments survive from a start with parallel spins.", "The band gap is indirect, from a point near k = (0.33, 0.33, 0.25) to a point near k = (0.2, 0.2, 0). At their nearest, the two edges' k-points lie 0.30 Å⁻¹ apart. The least direct gap lies at a point near k = (0.33, 0.32, 0.35). Here k is in the reciprocal axes of the conventional cell."], "on_the_method": {"known_error": "On compounds with a large volume per atom in our tests, it missed measured formation enthalpies by 0.06 eV per atom and volumes by 1.7% on average. Its competing phases and elements may have used any of our builds. Put on one zero, their energies agreed within 0.13 meV per atom in nine of ten, but about one magnetic run in fifty ended in another state."}}, "run_times": {"relaxation_and_ground_state": ["The learned potential PET-MAD, first guess at the structure, which DFT may not use (9 atoms): 12 s on 4 vCPUs (AMD EPYC).", "Our DFT code, r²SCAN+rVV10 single point, 2 runs (9 atoms, 3×3×3 k-mesh): 12 s (spin-polarised) and 12 s on 4 vCPUs (AMD EPYC).", "Our DFT code, r²SCAN+rVV10 relaxation, 2 runs (9 atoms): 10 s (24 k-points, 4 steps) and 28 s (3×3×3 k-mesh, 8 steps) on 4 vCPUs (AMD EPYC).", "Our DFT code, r²SCAN+rVV10 relaxation (9 atoms, 96 k-points, 2 steps): 6 s on 16 vCPUs (AMD EPYC).", "Our DFT code, r²SCAN+rVV10 single point with band energies, 3 runs (9 atoms, 24 k-points): from 8 s (bands at 40 k-points) to 14 s (bands at 54 k-points) on 16 vCPUs, summing to 30 s.", "Our DFT code, r²SCAN+rVV10 single point with band energies (9 atoms, 24 k-points, bands at 21 k-points): 21 s on 4 vCPUs (AMD EPYC).", "Our DFT code, r²SCAN+rVV10+SOC single point with band energies, 2 runs (9 atoms, 3×3×3 k-mesh): 16 s (with a search for the band edges over many further k-points) and 20 s (bands at 12 k-points) on 16 vCPUs (Intel Xeon).", "Together these used 26 vCPU-minutes."]}}